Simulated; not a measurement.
{"reaction": "RhCl(CO)2 → Rh(CO)2 + Cl", "what": "Loss of Cl from dicarbonylchlororhodium as a radical, in the gas", "ligands": {"CO": "carbonyl"}, "about": "Each species is calculated as one uncharged molecule in vacuum, in its lowest form found, whatever its form in a real solid, liquid or vapour. Molecules are chosen to fill series, and some have never been made.", "series": ["Loss of X from Rh(CO)2X as a radical, in the gas"], "method": {"program": "The DFT code, in Gaussian basis sets, with all electrons and scalar relativity (X2C).", "structures": "Shapes, conformers and spins were searched with the learned potential OrbMol-v2. The lowest few of each spin were then relaxed in PBE0-D3(BJ), which also gave the harmonic vibrations. That used x2c-TZVPPall on C and H, and the energies' basis on other atoms.", "energies": "Single points on those structures, each with a search for lower electronic states, in x2c-TZVPPall (quadruple zeta from K on) with added diffuse functions, and with no counterpoise correction. Open shells are unrestricted, and so is a singlet where that lowers it. Each species has the spin that is lowest in ωB97M-V, which is the main method. ωB97M(2) is a double hybrid. Its second-order term can fail badly for a partly filled d shell, above all in the first row.", "CCSD(T)": "On restricted Hartree–Fock orbitals, in x2c-TZVPPall, plus MP2's change on going to x2c-QZVPPall with added diffuse functions. Hf to Hg instead have cc-pwCVTZ-PP and cc-pwCVQZ-PP, with core potentials. The valence is correlated, with any shells just under it, and the rest is frozen. It isn't extrapolated to a complete basis.", "thermal_terms": "An ideal gas at 1 bar, of rigid rotors with PBE0-D3(BJ)'s unscaled harmonic vibrations. The entropy of modes under about 100 cm⁻¹ is damped by Grimme's formula. Only one conformer counts, so entropies and free energies of floppy molecules are rough. All the methods share these terms, and the spin–orbit shift.", "charges_and_bond_orders": "Intrinsic charges and spin populations come from the DFT code's own form of intrinsic atomic orbitals, and bond orders are Wiberg–Mayer indices in similar orbitals.", "spin_orbit_coupling": "Its shift is that of self-consistent two-component PBE0, in a triple-zeta basis with spin–orbit core potentials on heavy atoms. A light degenerate radical has its first-order lowering instead, and a free F, Cl or Br atom has its hydride's shift plus that lowering (an atom's from the DFT code's built-in PBE atom)."}, "check_against_measurements": "This reaction counts as unchecked, as the check had too few cases like it. On 30 measured transition metals' bond enthalpies (nearly all to F, Cl or methyl, and none of them to Zr or Hf), ωB97M-V is off by a mean of 18 kJ/mol (4.8%), and passes the marks that were set beforehand.", "check_of_the_search": "Of 139 random reactions that were searched again, with 2.5 times the effort and other random starts, 0 of 263 species and 2 of 32 saddles came out over 4 kJ/mol lower. The largest fall in a barrier was 41 kJ/mol (13%). The reaction enthalpies moved by a mean of 0.1 kJ/mol (0.04%). That leaves out 1 whose repeat hadn't ended.", "products_less_reactants": {"enthalpy_at_298_K_kJ_per_mol": {"ωB97M-V": 359.8, "PBE0-D3(BJ)": 359.6, "r²SCAN-D4": 373.0, "ωB97M(2)": 370.5, "CCSD(T)": 363.0}, "agreement": "The 5 values agree on its sign. They span 13 kJ/mol, or 4% of ωB97M-V's.", "its_parts_kJ_per_mol": {"ωB97M-V electronic energy": 368.3, "spin–orbit shift": -3.7, "PBE0-D3(BJ) zero-point energy": -7.6, "heating to 298 K": 2.8}, "PBE0-D3(BJ)_entropy_at_298_K_J_per_mol_K": 134, "ωB97M-V_Gibbs_energy_at_1_bar_kJ_per_mol": {"298 K": 320, "500 K": 291, "700 K": 263}, "D3(BJ)_dispersion's_part_of_PBE0's_value_kJ_per_mol": 4.7}, "the_broken_bond_in_PBE0-D3(BJ)": {"ligand": "Cl", "distances_Å": {"Rh–Cl": 2.231}, "bond_order": 0.55, "relaxed_force_constant_N_per_m": 233, "ligand's_intrinsic_charge_e": -0.52, "ligand's_Bader_charge_e": -0.53, "electronic_energy_to_part_the_unrelaxed_fragments_kJ_per_mol": 402, "their_relaxation_afterwards_kJ_per_mol": {"the rest": -34, "the ligand": 0}}, "ceilings_on_the_rate": {"method": "A rough ceiling, as no path was searched: the equilibrium constant, times the rate at which the two products would rejoin if every collision of hard spheres 5 Å across did so, and at most kT/h. A barrier to rejoining, a change of spin or the need to line up makes the real rate lower, perhaps by powers of ten. It's the forward rate alone, in the high-pressure limit, so a small molecule at a reactor's pressure can be far slower, and a surface far faster. The rates aren't checked against measurements, and an error of 10 kJ/mol changes one 8-fold at 300 °C. The methods share their entropies, whose error can be tenfold too, and isn't in the spread.", "200 °C": {"log10_of_the_rate_per_s": {"ωB97M-V": -22.7, "PBE0-D3(BJ)": -22.7, "r²SCAN-D4": -24.2, "ωB97M(2)": -23.9, "CCSD(T)": -23.1}, "spread_across_methods_in_powers_of_ten": 1.5, "in_ωB97M-V": {"set_by": "the products' parting", "ΔH_kJ_per_mol": 360, "log10_of_the_prefactor_of_exp(−ΔH/RT)_per_s": 17.0}}, "300 °C": {"log10_of_the_rate_per_s": {"ωB97M-V": -15.8, "PBE0-D3(BJ)": -15.8, "r²SCAN-D4": -17.0, "ωB97M(2)": -16.8, "CCSD(T)": -16.1}, "spread_across_methods_in_powers_of_ten": 1.2, "in_ωB97M-V": {"set_by": "the products' parting", "ΔH_kJ_per_mol": 360, "log10_of_the_prefactor_of_exp(−ΔH/RT)_per_s": 17.0}}, "400 °C": {"log10_of_the_rate_per_s": {"ωB97M-V": -10.9, "PBE0-D3(BJ)": -10.9, "r²SCAN-D4": -11.9, "ωB97M(2)": -11.7, "CCSD(T)": -11.2}, "spread_across_methods_in_powers_of_ten": 1.0, "in_ωB97M-V": {"set_by": "the products' parting", "ΔH_kJ_per_mol": 360, "log10_of_the_prefactor_of_exp(−ΔH/RT)_per_s": 17.0}}}, "species": [{"species": "RhCl(CO)2", "name": "dicarbonylchlororhodium", "formula": "C2ClO2Rh", "spin": "singlet", "spins_tried": ["singlet", "triplet"], "starts_relaxed": {"by the learned potential": 22, "by DFT, until clearly higher": 11}, "in_PBE0-D3(BJ)": {"bonds_to_the_centre": [{"ligand": "Cl", "count": 1, "distances_Å": {"Rh–Cl": 2.231}, "bond_order": 0.55, "relaxed_force_constant_N_per_m": 233, "ligand's_intrinsic_charge_e": -0.52}, {"ligand": "CO", "count": 1, "distances_Å": {"Rh–C": 1.854}, "bond_order": 0.97, "relaxed_force_constant_N_per_m": 308, "ligand's_intrinsic_charge_e": -0.02}, {"ligand": "CO", "count": 1, "distances_Å": {"Rh–C": 1.792}, "bond_order": 1.2, "relaxed_force_constant_N_per_m": 396, "ligand's_intrinsic_charge_e": 0.09}], "angles_degrees": {"C–Rh–C": [87], "C–Rh–Cl": [104, 168]}, "centre's_charge_e": {"intrinsic": 0.44, "Bader": 0.59}, "dipole_moment_D": 2.63, "highest_filled_level_eV": -7.83, "orbital_gap_eV": 4.46, "zero_point_energy_kJ_per_mol": 47.6, "entropy_at_298_K_J_per_mol_K": 357, "strongest_harmonic_infrared_bands_[cm⁻¹,km/mol]": [[378, 49], [495, 18], [645, 21], [2124, 883], [2191, 540]], "atoms_Å": "Rh 0.000 0.000 0.000; Cl 0.558 -1.917 -0.994; C -0.297 1.754 0.522; O -0.474 2.832 0.833; C -0.834 -0.502 1.504; O -1.361 -0.835 2.454"}}, {"species": "Rh(CO)2", "name": "dicarbonylrhodium", "formula": "C2O2Rh", "spin": "doublet", "⟨S²⟩_in_ωB97M-V": 0.756, "starts_relaxed": {"by the learned potential": 16, "by DFT, until clearly higher": 6}, "in_PBE0-D3(BJ)": {"bonds_to_the_centre": [{"ligand": "CO", "count": 2, "distances_Å": {"Rh–C": 1.852}, "bond_order": 1.1, "relaxed_force_constant_N_per_m": 277, "ligand's_intrinsic_charge_e": -0.1}], "angles_degrees": {"C–Rh–C": [100]}, "centre's_charge_e": {"intrinsic": 0.19, "Bader": 0.28}, "centre's_intrinsic_spin_population": 0.61, "dipole_moment_D": 2.75, "highest_filled_level_eV": -6.34, "orbital_gap_eV": 3.27, "zero_point_energy_kJ_per_mol": 40.0, "entropy_at_298_K_J_per_mol_K": 326, "strongest_harmonic_infrared_bands_[cm⁻¹,km/mol]": [[301, 4], [458, 61], [483, 5], [2065, 1310], [2124, 434]], "atoms_Å": "Rh 0.000 0.000 0.000; C 1.160 1.246 -0.731; O 1.948 2.029 -0.992; C 0.567 0.034 1.763; O 1.051 0.195 2.785"}}, {"species": "Cl", "name": "chlorine atom", "formula": "Cl", "smiles": "[Cl]", "spin": "doublet", "⟨S²⟩_in_ωB97M-V": 0.752}], "run_times": ["search over shapes, conformers and spins, with the learned potential OrbMol-v2, 2 runs (5 to 6 atoms): 16 to 31 s each on 4 vCPUs (AMD EPYC).", "PBE0-D3(BJ) relaxations and vibrations, in the DFT code, 3 runs (1 to 6 atoms): 5 to 1,368 s each on 4 vCPUs (AMD EPYC, Intel Xeon).", "single points in four functionals, with PBE0's charges and bond orders, in the DFT code, 3 runs (1 to 6 atoms): 7 to 116 s each on 4 vCPUs (AMD EPYC, Intel Xeon).", "PBE0 single points without and with spin–orbit coupling, in the DFT code, 3 runs (2 to 6 atoms): 3 to 27 s each on 4 vCPUs (AMD EPYC).", "CCSD(T) in a triple-zeta basis, and MP2 in a quadruple-zeta one, in the DFT code, 2 runs (5 to 6 atoms): 55 to 133 s each on 8 vCPUs (AMD EPYC).", "CCSD(T) in a triple-zeta basis, and MP2 in a quadruple-zeta one, in the DFT code (1 atoms): 4 s on 4 vCPUs (AMD EPYC).", "PBE0-D3(BJ) single points of the two unrelaxed fragments, in the DFT code (5 atoms): 7 s on 4 vCPUs (AMD EPYC)."]}